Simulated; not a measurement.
{"formula": "SrScBi2", "space_group": "R-3m", "property": "Bader charges", "method": {"name": "r²SCAN+rVV10, with Bader's analysis of the density", "program": "our DFT code", "known_error": "In our tests on over 100 crystals, our DFT code's and VASP's mean charges of an element differed by 0.01 e in the median, and by about 0.3 e at most, in perchlorates, where our DFT code's match a calculation with all the electrons."}, "notes": ["A Bader charge is not an oxidation state: in a salt it's usually smaller, and in an alloy it also counts how the atoms share the space.", "Our own script averages the atoms' charges, and gives any maximum of the density on a bond between two like atoms of a non-metal or metalloid to those atoms.", "Electrons between the atoms, as in an electride, count as an atom's unless the density has a maximum there.", "The values leave out spin–orbit coupling."], "values": {"mean_charges_e": {"Sr": 1.37, "Sc": 1.53, "Bi": -1.45}, "mean_basin_volumes_Å3": {"Sr": 21.2, "Sc": 13.2, "Bi": 47.4}}, "structure": {"cell": {"a": 4.449, "c": 22.616}, "sites": [["Sr", "3a", 0, 0, 0], ["Sc", "3b", 0, 0, 0.5], ["Bi", "6c", 0, 0, 0.2365]], "relaxed_in": "r²SCAN+rVV10", "starting_structure": "a calculated one from the Alexandria database"}, "ground_state": {"method": "r²SCAN+rVV10", "program": "our DFT code", "energy_above_hull_meV_per_atom": 85, "magnetic_order": "none"}, "run_times": {"this_property": ["Our DFT code, r²SCAN+rVV10 single point with Bader charges (4 atoms, 1,728 k-points): 27 s on 4 vCPUs (Intel Xeon)."]}}